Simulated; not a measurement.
{"formula": "Ag2BiSbSe4", "space_group": "Imma", "property": "point defect", "of": {"defect": "Te on Sb's site"}, "method": {"name": "DD-RSH-CAM supercell at one k-point, with the atoms held where r²SCAN left them after a search in PBEsol, and corrected for its size", "program": "Our DFT code for the hybrid's energies, with VASP 6.6.1 for the search and the defect's orbitals, our DFT code for the band gap and the permittivities, and pydefect 0.10.1 for the correction", "known_error": "Seventeen donors' levels were 0.19 eV from measured ones on average, but the six deeper than 0.1 eV were 0.4 off and the worst 1.7. Those checks against measurement, and any on this hybrid's levels in the notes, took its energies from VASP, and weren't repeated with our DFT code's, which are used here."}, "notes": ["Charges from +1 to −1 were calculated, in a supercell of 64 atoms whose images lie 11.6 Å apart. There, at one mean-value k-point, away from Γ, VASP relaxed eleven defect structures with PBEsol, and then, with r²SCAN, the best at each charge that the defect held. A relaxation stops, often at its first step in the second functional, once it is predicted to gain under 4 meV more in the first or 8 meV in the second, and that gain is counted. One that runs out of steps may have up to 50 meV left. The size correction (after Kumagai and Oba) uses a static permittivity of 80 to over 200 by axis.", "Only the nearest neighbours are listed, so longer bonds may be left out.", "The remaining notes are on the crystal's structure and ground state.", "r²SCAN puts Cu's and Ag's filled d levels too high, so such a compound's gap is typically 0.6 to 1.1 eV too narrow, and can close."], "caution": "Some of these results are doubtful; see the notes after them.", "structure": {"cell": {"a": 8.181, "b": 8.224, "c": 11.604}, "sites": [["Ag", "4a", 0, 0, 0], ["Ag", "4c", 0.25, 0.25, 0.25], ["Bi", "4b", 0, 0, 0.5], ["Sb", "4d", 0.25, 0.25, 0.75], ["Se", "8h", 0, 0.0015, 0.246], ["Se", "8i", 0.2419, 0.25, 0.0007]], "relaxed_in": "r²SCAN", "starting_structure": "a calculated one from the Alexandria database"}, "values": {"host_band_gap_eV": 0.62, "stable_charges": [1, 0], "further_charges_may_be_stable": true, "transition_levels": [{"charges": "+1/0", "above_valence_band_eV": 0.41, "below_conduction_band_eV": 0.21}]}, "ground_state": {"method": "r²SCAN", "program": "our DFT code", "energy_above_hull_meV_per_atom": 18, "magnetic_order": "none"}, "notes_on_the_results": {"notes": ["VASP then ran DD-RSH-CAM on three of the defect's structures and on the perfect cell, with the atoms held. Those are the states that were stable in r²SCAN or might become so, and the hybrid hasn't tested any other charge. The valence-band top is the perfect cell's highest level, moved by r²SCAN's step from its k-point to the true top, and the gap of 0.6 eV is DD-RSH-CAM's by our DFT code. These values leave out spin–orbit coupling, which narrows the ground state's gap by 0.08 eV. DD-RSH-CAM's share of exact exchange falls from 100% at short range to 5% at long range, which is the inverse of the crystal's electronic permittivity, and is half way between at 0.4 Å. Our DFT code then ran each of VASP's DD-RSH-CAM supercells again, with its own PAW files, starting from VASP's spins, and sought no other spin. The hybrid's energies and forces, the potentials for its size corrections and the perfect cell's levels are all our DFT code's. VASP's runs give only the shapes and heights of the defect's orbitals, which decide whether a state counts, and the atoms' shares of the spin.", "A carrier is widely spread in the hybrid. In so small a cell its exchange with itself and the size correction then make its level too deep, so that isn't settled.", "A charge of −1 isn't counted, since its last carriers are probably the band's own, which only so small a cell holds near the defect.", "As the Fermi level rises through the gap, the defect's charge seems to go from +1 to 0, then −1. (+1/0) lies 0.41 eV above the valence-band top and 0.21 eV below the conduction-band bottom. (0/−1) isn't settled, and came out 0.54 eV above the valence-band top and 0.08 eV below the conduction-band bottom.", "Counting from the valence-band top, the study from r²SCAN's energies, in HSE06's gap of 0.7 eV, has (+1/0) at 0.41 eV. That puts (+1/0) 0.25 eV below HSE06's conduction-band bottom.", "At a charge of +1, it has 6 Se at 2.84 to 3.00 Å, where Sb had 6 Se at 2.91 Å. At a charge of 0, with one unpaired electron and 46% of the atoms' spin on one Te, it has 6 Se at 2.83 to 3.20 Å, where Sb had 6 Se at 2.91 Å. At a charge of −1, it has 6 Se at 2.82 to 3.33 Å, where Sb had 6 Se at 2.91 Å.", "At a charge of −1 a carrier has a wide orbital, which in so small a cell gains up to 0.08 eV too much by exchange with itself, so it may be bound that much less.", "At a charge of −1 the extra electrons spread widely from each of the search's usual starting structures that settled in PBEsol, whose conduction band lies too low. So four distorted starting structures were relaxed again at a k-point where that band lies 0.56 eV higher. The lowest structure that kept those electrons localised wasn't the best at that charge back at the usual k-point. A DX centre isn't ruled out."]}, "run_times": {"this_property": ["Our DFT code, r²SCAN DFPT permittivity and Born charges with their ground state (16 atoms, 72 k-points, 7×7×7 k-mesh for the density and further k-points of its own for the field's response): 5.7 min on 16 vCPUs (Intel Xeon).", "Our DFT code, RPA@r²SCAN dielectric matrix at one q-point with its ground state (16 atoms, 1 k-point, 1,628 empty bands, 150 eV screening cutoff): 74 s on 16 vCPUs (Intel Xeon).", "Our DFT code, DD-RSH-CAM single point, 2 runs (16 atoms, 48 k-points): 4.3 to 5.7 min each on 16 vCPUs (Intel Xeon).", "Our DFT code, DD-RSH-CAM's screened stand-in single point with band energies (16 atoms, 48 k-points, bands at 9 k-points): 7.6 min on 16 vCPUs (Intel Xeon).", "Our DFT code, HSE06 single point with band energies (16 atoms, 48 k-points, bands at 9 k-points): 6.2 min on 16 vCPUs (Intel Xeon).", "Our DFT code, HSE06 single point (16 atoms, 48 k-points): 3.6 min on 16 vCPUs (Intel Xeon).", "Our DFT code, r²SCAN single point with band energies (16 atoms, 48 k-points, bands at 4 k-points): 32 s on 4 vCPUs (Intel Xeon).", "Our DFT code, r²SCAN DFPT Γ-point phonons, permittivity and Born charges with their ground state (16 atoms, 72 k-points, 7×7×7 k-mesh for the density and further k-points of its own for the field's response): 9.0 min on 16 vCPUs (Intel Xeon).", "Our DFT code, r²SCAN DFPT Γ-point phonons with their ground state (16 atoms, 6×6×6 k-mesh): 6.0 min on 16 vCPUs (Intel Xeon).", "pydefect, finite-size charge corrections, 21 runs: 2 to 4 s each on 4 vCPUs, summing to 53 s.", "Our DFT code, DD-RSH-CAM single point of a supercell, 4 runs (64 atoms, 1 k-point): from 8.0 min to 12 min on 4 vCPUs (Intel Xeon), summing to 38 min.", "Its runs, timed or not, include those on the perfect crystal, and the semilocal search for the defect's structures."]}}